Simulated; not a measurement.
{"material": "amorphous SiO₂/largely crystalline HfO₂ with an oxide layer of 75% Ga and 25% Sc", "family": "dipole layers between amorphous silica and largely crystalline hafnia", "design": {"dopant": "Sc", "codopant": "Ga", "share": 75}, "added_cations_1e14_per_cm2": {"Ga": 5.44, "Sc": 1.81}, "method": "Learned potentials made this structure. NEP89 quenched the two films, and PET-MAD relaxed them, and then, with every mass set to 25 u, melted the middle of the stack at 5000 K, held it at 3200 K for 4.5 ps, cooled it to 1400 K in 9 ps and then to 100 K, and relaxed it. r²SCAN at 500 eV (PAW, Γ point, dipole correction) then relaxed it for up to 12 steps, towards 0.12 eV/Å. Atoms tagged 0 stayed where the potentials put them, and those tagged 2 moved as one body. The undoped stacks' and crystalline oxides' values were calculated beforehand in the DFT code, with the same PAW files. A threshold shift is the vacuum step of a blank, which is the same stack with a layer of HfO₂, less this stack's.", "check_against_measurements": "This method missed its check: for six elements, differences between mean shifts were 0.32 V off, where 0.25 was allowed and predicting no change gives 0.44. That supports a large change's direction, and not its size. The other quantities are unchecked. No measured shift was compared for Ga. Measured with Sc alone, in other stacks: −0.05 V for a whole film of its oxide, with fixed charge taken out (Adachi et al., ECS Transactions 11(4), 157, 2007).", "limits": "There is no silicon channel, gate metal or fixed charge, and the layer was put at the interface by hand. The potentials have no explicit long-range electrostatics. PET-MAD's energies favour large dipoles more than r²SCAN's do, so it probably exaggerates differences between layers. The slab's free faces can set its gap. The melt's height is fixed by an assumed volume for each oxide, which the added thickness mostly repeats.", "note": "This is one small glass. Its step scatters from glass to glass by 0.6 to 1.2 V, depending on the layer, so only the mean of many is a prediction. A state's shares are as the DFT code divides it among the atoms, and another division would give other shares.", "zero_of_the_shifts": "The blank only adds HfO₂ to HfO₂, which should shift nothing, yet its vacuum step lies 0.26 ± 0.05 V from that of the stack with no layer, for an unknown cause. So the zero of these shifts is unsure by about that much, and those from the blank were mostly more negative than the measured ones.", "threshold_shift_of_all_cells_V": {"mean": 0.043, "standard_error": 0.068, "cells": 127, "mean_from_the_stack_with_no_layer": 0.308}, "r2SCAN": {"vacuum_step_hafnia_less_silica_eV": -2.574, "slab_gap_eV": 3.455, "highest_filled_state_shares": {"Si": 0.03, "O": 0.95, "Hf": 0.0, "Ga": 0.01, "Sc": 0.01}, "lowest_empty_state_shares": {"Si": 0.0, "O": 0.4, "Hf": 0.6, "Ga": 0.0, "Sc": 0.0}, "threshold_shift_V": 0.708, "largest_force_left_eV_per_angstrom": 0.109, "dopants": {"Ga": {"effective_coordination_number": 3.9, "oxygen_bond_angstrom": 1.875, "share_of_its_oxygens_on_Si": 0.42, "share_of_its_oxygens_on_Hf": 0.42}, "Sc": {"effective_coordination_number": 4.63, "oxygen_bond_angstrom": 2.062, "share_of_its_oxygens_on_Si": 0.55, "share_of_its_oxygens_on_Hf": 0.36}}, "Si_O_Si_bridges": 42, "oxygens_on_one_Si": 12, "O_O_bonds": 0}, "structure_from_the_learned_potentials": {"cell_angstrom": [10.5, 10.5, 29.0], "elements": "Si O O O O Si O Si O O O O O O O O Si O O O O Si Si O Si Si Si Si O O O O O O O O O Si O O O Si Si O O O Si O Si Si Si Si O O Si O O O O O O O Si Si O O Si Si O Si O O O O O O O Hf O O O O O O Hf Hf Hf Hf Hf Hf Hf O O Hf Hf Hf Hf Hf Hf Hf Hf Hf Hf O O O O O Hf O O O Hf O O Hf O O O O O O O O O O O O O Hf O O Hf O O O O O Hf O O O O O O O O O O O Ga O Sc O O O Ga Ga O Ga Sc Ga O Ga", "tags": "00000110011001011111111110001000100000011011111001110100100101001111111022111212111212111222212111111221221221112122111222122212221122221112211211111111111111111111", "positions_angstrom": [[9.438, 1.567, 7.535], [3.667, 6.087, 7.695], [10.252, 8.343, 5.915], [7.912, 2.169, 7.688], [0.241, 3.894, 8.816], [9.453, 8.347, 12.591], [2.318, 1.729, 16.055], [0.986, 3.529, 7.443], [6.335, 0.138, 7.45], [6.303, 6.048, 12.05], [4.184, 1.942, 11.205], [3.45, 8.221, 9.218], [4.907, 9.695, 5.558], [1.741, 2.197, 10.641], [9.073, 8.654, 8.414], [0.584, 5.501, 12.769], [1.869, 5.516, 11.752], [6.341, 3.233, 11.861], [1.267, 5.719, 10.272], [2.869, 4.258, 11.795], [5.204, 8.233, 11.705], [6.122, 7.143, 10.902], [9.824, 4.427, 12.547], [8.813, 2.122, 16.083], [10.346, 5.091, 9.789], [6.342, 1.71, 7.805], [2.511, 9.424, 8.628], [1.383, 8.343, 6.118], [4.685, 5.758, 14.159], [2.467, 2.821, 7.565], [5.47, 8.047, 7.498], [5.261, 2.635, 6.989], [0.108, 3.018, 12.558], [9.355, 0.16, 6.755], [1.267, 4.969, 6.769], [10.402, 2.577, 6.679], [9.43, 6.233, 9.155], [3.481, 10.419, 5.97], [10.253, 1.352, 8.929], [1.713, 10.24, 9.755], [5.323, 6.455, 9.653], [2.72, 5.62, 6.448], [1.718, 2.254, 14.656], [8.558, 4.442, 13.468], [6.035, 1.902, 9.404], [3.44, 8.108, 14.325], [2.851, 2.62, 11.774], [7.583, 8.795, 6.17], [6.082, 9.27, 6.634], [5.795, 1.997, 11.022], [7.47, 0.321, 12.896], [8.942, 7.674, 9.689], [2.229, 6.995, 5.684], [10.456, 0.608, 11.547], [9.071, 9.065, 6.826], [2.196, 9.582, 5.399], [2.677, 2.145, 13.318], [1.453, 8.596, 7.724], [3.56, 4.339, 5.782], [7.426, 7.774, 10.204], [3.37, 10.364, 7.61], [9.809, 8.022, 11.034], [4.518, 7.212, 8.507], [3.714, 2.834, 6.468], [6.446, 0.635, 11.713], [2.68, 6.866, 12.187], [10.16, 1.517, 12.885], [8.639, 6.641, 15.006], [6.819, 0.251, 14.428], [0.762, 0.998, 10.177], [7.228, 5.843, 15.138], [3.457, 1.497, 5.539], [0.267, 9.762, 21.574], [3.771, 1.988, 21.782], [0.235, 8.746, 17.93], [6.165, 3.337, 15.19], [8.505, 7.981, 16.004], [7.27, 0.515, 23.163], [5.607, 0.661, 19.717], [7.266, 9.761, 21.576], [3.846, 3.309, 17.988], [5.561, 3.331, 19.959], [2.06, 0.598, 19.64], [5.518, 6.922, 23.594], [7.297, 4.809, 19.491], [3.769, 0.514, 23.161], [9.312, 2.299, 17.907], [7.253, 10.025, 19.563], [1.835, 7.448, 18.135], [2.018, 8.353, 22.058], [9.019, 3.106, 22.078], [9.017, 4.48, 23.547], [2.02, 1.665, 23.598], [9.012, 7.431, 18.187], [5.519, 8.352, 22.058], [0.256, 10.111, 19.427], [2.192, 1.982, 18.015], [5.452, 2.026, 18.25], [5.596, 7.379, 18.15], [3.824, 4.628, 19.5], [3.739, 9.883, 19.46], [7.268, 5.772, 23.173], [3.768, 5.772, 23.172], [9.009, 5.969, 19.749], [9.018, 6.921, 23.593], [5.517, 9.726, 23.525], [7.353, 6.181, 17.895], [2.016, 4.48, 23.547], [5.519, 3.104, 22.079], [1.986, 3.382, 19.893], [7.219, 8.768, 18.004], [8.797, 0.734, 19.241], [0.268, 5.771, 23.171], [3.861, 0.747, 17.95], [3.766, 4.512, 21.593], [0.269, 0.515, 23.162], [5.514, 8.608, 19.919], [7.042, 3.549, 17.833], [5.45, 8.053, 16.161], [0.267, 4.513, 21.592], [5.518, 4.48, 23.547], [7.269, 4.514, 21.592], [1.931, 8.628, 19.918], [0.269, 1.99, 21.783], [9.021, 9.725, 23.526], [2.017, 6.921, 23.592], [3.694, 8.3, 18.091], [3.768, 7.236, 21.777], [0.267, 7.235, 21.775], [9.019, 8.351, 22.058], [2.224, 5.891, 19.378], [9.084, 3.444, 19.748], [2.02, 3.104, 22.078], [9.019, 1.664, 23.6], [7.268, 7.235, 21.775], [7.27, 1.99, 21.784], [0.448, 3.685, 17.692], [0.165, 6.217, 17.974], [0.299, 4.797, 19.474], [5.521, 1.664, 23.6], [2.019, 9.727, 23.527], [2.25, 6.399, 16.364], [9.009, 8.681, 19.893], [3.764, 9.76, 21.573], [1.365, 3.811, 14.918], [6.576, 0.8, 17.036], [8.809, 7.152, 13.466], [9.894, 5.844, 15.554], [8.562, 1.498, 13.129], [5.456, 5.876, 19.619], [4.524, 7.09, 12.934], [8.3, 9.473, 12.648], [6.883, 9.322, 16.007], [0.499, 1.201, 14.231], [0.351, 1.054, 17.938], [4.87, 5.684, 17.053], [4.029, 6.69, 15.611], [7.148, 1.83, 15.475], [0.347, 8.77, 13.324], [0.864, 5.013, 16.144], [6.574, 4.537, 13.316], [1.901, 8.012, 13.446], [9.411, 4.581, 10.987], [6.417, 4.775, 16.391]]}, "structure_after_r2SCAN": {"cell_angstrom": [10.5, 10.5, 29.0], "elements": "Si O O O O Si O Si O O O O O O O O Si O O O O Si Si O Si Si Si Si O O O O O O O O O Si O O O Si Si O O O Si O Si Si Si Si O O Si O O O O O O O Si Si O O Si Si O Si O O O O O O O Hf O O O O O O Hf Hf Hf Hf Hf Hf Hf O O Hf Hf Hf Hf Hf Hf Hf Hf Hf Hf O O O O O Hf O O O Hf O O Hf O O O O O O O O O O O O O Hf O O Hf O O O O O Hf O O O O O O O O O O O Ga O Sc O O O Ga Ga O Ga Sc Ga O Ga", "tags": "00000110011001011111111110001000100000011011111001110100100101001111111022111212111212111222212111111221221221112122111222122212221122221112211211111111111111111111", "positions_angstrom": [[9.438, 1.567, 7.535], [3.667, 6.087, 7.695], [10.252, 8.343, 5.915], [7.912, 2.169, 7.688], [0.241, 3.894, 8.816], [9.521, 8.239, 12.583], [2.355, 1.523, 15.966], [0.986, 3.529, 7.443], [6.335, 0.138, 7.45], [6.332, 5.935, 12.005], [4.204, 1.794, 11.18], [3.45, 8.221, 9.218], [4.907, 9.695, 5.558], [1.739, 2.136, 10.624], [9.073, 8.654, 8.414], [0.647, 5.367, 12.789], [1.91, 5.4, 11.74], [6.356, 3.064, 11.894], [1.279, 5.671, 10.288], [2.912, 4.143, 11.768], [5.262, 8.154, 11.771], [6.155, 7.091, 10.906], [9.851, 4.343, 12.533], [8.866, 1.944, 16.01], [10.346, 5.089, 9.784], [6.342, 1.71, 7.805], [2.511, 9.424, 8.628], [1.383, 8.343, 6.118], [4.702, 5.556, 14.102], [2.467, 2.821, 7.565], [5.47, 8.047, 7.498], [5.261, 2.635, 6.989], [0.081, 2.91, 12.512], [9.355, 0.16, 6.755], [1.267, 4.969, 6.769], [10.402, 2.577, 6.679], [9.43, 6.233, 9.155], [3.481, 10.419, 5.97], [10.253, 1.352, 8.929], [1.703, 10.205, 9.761], [5.334, 6.458, 9.65], [2.72, 5.62, 6.448], [1.747, 2.082, 14.585], [8.598, 4.357, 13.475], [6.048, 1.87, 9.401], [3.474, 7.932, 14.337], [2.881, 2.504, 11.728], [7.583, 8.795, 6.17], [6.082, 9.27, 6.634], [5.812, 1.863, 11.005], [7.479, 0.174, 12.853], [8.959, 7.674, 9.684], [2.229, 6.995, 5.684], [10.416, 0.526, 11.502], [9.071, 9.065, 6.826], [2.196, 9.582, 5.399], [2.704, 1.985, 13.257], [1.453, 8.596, 7.724], [3.56, 4.339, 5.782], [7.459, 7.752, 10.244], [3.37, 10.364, 7.61], [9.861, 7.998, 11.015], [4.518, 7.212, 8.507], [3.714, 2.834, 6.468], [6.495, 0.482, 11.636], [2.735, 6.746, 12.168], [10.141, 1.415, 12.847], [8.671, 6.44, 14.932], [6.793, 0.107, 14.368], [0.746, 0.953, 10.158], [7.221, 5.719, 15.073], [3.457, 1.497, 5.539], [0.34, 9.58, 21.469], [3.844, 1.806, 21.678], [0.313, 8.58, 17.821], [6.212, 3.174, 15.14], [8.566, 7.799, 15.92], [7.343, 0.334, 23.058], [5.672, 0.478, 19.626], [7.339, 9.579, 21.471], [3.91, 3.122, 17.884], [5.624, 3.144, 19.86], [2.129, 0.404, 19.535], [5.591, 6.74, 23.489], [7.373, 4.636, 19.399], [3.842, 0.332, 23.057], [9.37, 2.125, 17.826], [7.322, 9.848, 19.454], [1.908, 7.276, 18.048], [2.091, 8.171, 21.954], [9.092, 2.924, 21.974], [9.09, 4.298, 23.443], [2.092, 1.484, 23.493], [9.087, 7.245, 18.057], [5.592, 8.17, 21.954], [0.313, 9.928, 19.316], [2.26, 1.791, 17.918], [5.514, 1.841, 18.16], [5.67, 7.206, 18.064], [3.908, 4.454, 19.385], [3.811, 9.706, 19.356], [7.34, 5.59, 23.068], [3.841, 5.591, 23.068], [9.07, 5.784, 19.644], [9.09, 6.739, 23.489], [5.59, 9.545, 23.421], [7.412, 6.005, 17.804], [2.089, 4.298, 23.442], [5.592, 2.922, 21.974], [2.06, 3.198, 19.796], [7.283, 8.598, 17.899], [8.866, 0.556, 19.158], [0.341, 5.59, 23.067], [3.934, 0.561, 17.85], [3.839, 4.33, 21.488], [0.342, 0.334, 23.057], [5.596, 8.428, 19.822], [7.119, 3.372, 17.755], [5.53, 7.851, 16.083], [0.34, 4.332, 21.487], [5.591, 4.298, 23.442], [7.342, 4.332, 21.488], [1.998, 8.443, 19.824], [0.342, 1.808, 21.678], [9.094, 9.543, 23.422], [2.09, 6.74, 23.487], [3.769, 8.129, 17.998], [3.841, 7.054, 21.672], [0.34, 7.053, 21.67], [9.092, 8.169, 21.954], [2.316, 5.71, 19.286], [9.156, 3.258, 19.672], [2.093, 2.922, 21.974], [9.092, 1.482, 23.496], [7.341, 7.053, 21.671], [7.343, 1.808, 21.679], [0.504, 3.518, 17.607], [0.255, 6.062, 17.94], [0.382, 4.619, 19.384], [5.594, 1.483, 23.496], [2.092, 9.545, 23.422], [2.289, 6.206, 16.287], [9.074, 8.497, 19.783], [3.836, 9.579, 21.469], [1.413, 3.637, 14.853], [6.661, 0.626, 16.975], [8.92, 6.989, 13.418], [9.856, 5.628, 15.622], [8.546, 1.369, 13.126], [5.535, 5.698, 19.544], [4.575, 6.934, 12.917], [8.334, 9.326, 12.7], [6.949, 9.133, 15.905], [0.503, 1.068, 14.168], [0.41, 0.885, 17.862], [4.903, 5.498, 17.012], [4.068, 6.488, 15.558], [7.204, 1.669, 15.392], [0.415, 8.665, 13.321], [0.911, 4.846, 16.05], [6.594, 4.42, 13.276], [1.953, 7.872, 13.43], [9.427, 4.575, 10.993], [6.46, 4.607, 16.327]]}, "run_times": ["melt and quench of 2 cells with the learned potential PET-MAD, 64 runs (164 atoms): 2,055 to 5,384 s each on 4 vCPUs (AMD EPYC, Intel Xeon).", "r²SCAN relaxation, 128 runs (164 atoms): 103 to 858 s each on 16 vCPUs (AMD EPYC, Intel Xeon).", "HSE06 single point, 4 runs (164 atoms): 388 to 704 s each on 16 vCPUs (AMD EPYC, Intel Xeon)."]}